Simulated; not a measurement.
{"formula": "Ce3CI5", "space_group": "P-1", "property": "band gap and magnetic moments under pressure", "method": {"name": "r²SCAN+U (U = 1 eV on Ce), from cells of slightly less and more volume with the shape and atoms relaxed, at 0 K", "program": "dft", "known_error": "In our tests of r²SCAN on nine mostly stiff crystals without moments, the gap's dE/d ln V was on average 1.0 eV from the measured one and its dE/dP 7 meV per GPa, though a soft crystal's error per GPa can be many times that, and those tests say nothing of a magnet's slopes."}, "notes": ["The slopes leave out spin–orbit coupling, which can change them.", "The remaining notes are on the crystal's structure and ground state.", "In our tests on UO₂, CeO₂ and CeF₃, the gap in r²SCAN+U was about 1 to 3 eV too narrow (against the measured gaps in Chen and Kaltsoyannis, J. Phys. Chem. C 126, 11426, 2022; Lukens et al., Chemical Science, 2023; and Itoh et al., Journal of Luminescence, 2009).", "r²SCAN+U can choose the wrong magnetic order, or give one to a crystal that really has none."], "caution": "Some of these results are doubtful; see the notes after them.", "structure": {"cell": {"a": 8.004, "b": 9.737, "c": 9.811, "alpha": 107.45, "beta": 97, "gamma": 104.77}, "sites": [["Ce", "2i", 0.0301, 0.2313, 0.424], ["Ce", "2i", 0.1071, 0.5423, 0.2756], ["Ce", "2i", 0.3758, 0.6364, 0.6833], ["C", "2i", 0.0874, 0.5305, 0.5416], ["I", "2i", 0.0891, 0.8744, 0.3164], ["I", "2i", 0.19, 0.2314, 0.1414], ["I", "2i", 0.2575, 0.587, 0.9667], ["I", "2i", 0.3487, 0.9628, 0.7774], ["I", "2i", 0.4558, 0.3075, 0.5925]], "relaxed_in": "r²SCAN+U (U = 1 eV on Ce)", "starting_structure": "a calculated one from the Materials Project"}, "values": {"gap_slope_with_pressure_meV_per_GPa": -74.2, "gap_slope_with_log_volume_eV": 1.12, "least_direct_gap_slope_with_log_volume_eV": 0.83, "log_moment_slope_with_log_volume": 0.24, "hydrostatic_bulk_modulus_GPa": 15.0}, "ground_state": {"method": "r²SCAN+U", "program": "dft", "energy_above_hull_meV_per_atom": 0, "band_gap_eV": 0.34, "band_gap_with_spin_orbit_eV": 0.33, "magnetic_order": "antiferromagnetic", "kind_of_order_is_decided_in_this_method": false}, "notes_on_the_results": {"notes": ["With 1% less and more volume (steps of 0.01 in ln V), and the shape and atoms relaxed, in the same magnetic order, the pressure changes by +0.16 and −0.14 GPa, which is a bulk modulus of 15.0 GPa. Each 1% of volume changes a by 0.29%, b by 0.27% and c by 0.30%, and the angles too.", "The r²SCAN+U gap changes by −11 meV when squeezed and by +11 meV when stretched, so dE/d ln V is 1.12 eV and dE/dP is −74.2 meV per GPa.", "The least direct gap changes by −8 meV when squeezed and by +8 meV when stretched, so its dE/d ln V is 0.83 eV and its dE/dP is −55.0 meV per GPa.", "The integral of the spin density's size, which is 0.41 μB per atom, changes by −0.24% when squeezed and by +0.23% when stretched, so d ln m/d ln V is 0.24.", "Its elastic constants didn't settle whether the structure is mechanically stable, and these results are for it with its symmetry kept.", "A slope of under 1 eV in the volume is within the method's error, so even its sign is unsure.", "The remaining notes are on the crystal's structure and ground state.", "One compound that might be among its lowest competing phases, Ce₁₀C₄I₁₅ (structure by analogy, space group P-1, with 29 atoms in its primitive cell), went uncalculated, so the energy above the hull may be too low.", "The magnetic order is undecided, since the lowest states are too close to rank with confidence.", "The gap depends on the order: in r²SCAN+U and on the same k-points, another state, with a net moment of 1.0 μB per formula unit, has a gap that is 0.08 eV narrower."]}, "run_times": {"this_property": ["r²SCAN+U relaxation in a fixed cell, 11 runs (18 atoms, 80 k-points, spin-polarised): from 16 min (1 step) to 90 min (6 steps) on 16 vCPUs, summing to 8.4 h.", "r²SCAN+U single point with band energies, 3 runs (18 atoms, 80 k-points, bands at 66 k-points, spin-polarised): 10 to 16 min each on 16 vCPUs, summing to 37 min.", "Together these used 145 vCPU-hours."]}}